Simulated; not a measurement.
{"formula": "KScP2Se7", "space_group": "C2", "property": "refractive index and optical absorption", "method": {"name": "r²SCAN+rVV10 by independent particles, moved to HSE06's gap, without excitons, local fields, phonons or spin–orbit coupling", "program": "dft", "known_error": "In our tests on 54 crystals with direct gaps over 1.2 eV, it missed the refractive index measured below the gap by 3% on average, while Abbe numbers were about a quarter too high, and absorption near the edge was often only half the measured."}, "notes": ["Local fields, which are strong in a molecule or a molecular ion, would lower the index most along its bonds, and can halve the birefringence.", "The onsets share the error of HSE06's gap. In our tests on 150 semiconductors to which it gave 1 to 4 eV, HSE06 missed the measured gap by 0.3 eV on average, and was up to about 1 eV too narrow in ionic ones.", "The remaining notes are on the crystal's structure and ground state.", "The gap in r²SCAN+rVV10 is typically 20 to 30% too narrow, by our tests."], "caution": "The crystal's structure or ground state is in some doubt; see the notes after the results.", "structure": {"cell": {"a": 9.15, "b": 10.312, "c": 6.767, "beta": 100.84}, "sites": [["K", "2a", 0, 0, 0], ["Sc", "2b", 0, 0.5335, 0.5], ["P", "4c", 0.2027, 0.8848, 0.5871], ["Se", "2b", 0, 1.0207, 0.5], ["Se", "4c", 0.1483, 0.7166, 0.7555], ["Se", "4c", 0.1545, 0.5134, 0.2041], ["Se", "4c", 0.1997, 0.3532, 0.6785]], "relaxed_in": "r²SCAN+rVV10", "starting_structure": "a guess, made by putting other elements into another crystal's structure, and relaxing or resizing it with learned potentials"}, "values": {"refractive_index_at_long_wavelengths": 2.45, "electronic_permittivity": 6.03, "refractive_index_at_589_nm": 2.73, "refractive_index_at_589_nm_by_polarisation": {"nearly perpendicular to the ab plane": 2.58, "along b": 2.7, "at 3° from a": 2.91}, "birefringence_at_long_wavelengths": 0.151, "birefringence_at_589_nm": 0.326, "abbe_number": null, "onset_of_direct_absorption_at_1_per_μm_eV": 2.27, "onset_above_band_gap_eV": 0.03, "onset_of_direct_absorption_at_10_per_μm_eV": 2.75, "direct_absorption_at_589_nm_per_μm": 0, "efficiency_of_an_ideal_solar_cell_0.5_μm_thick_by_direct_absorption_percent": 15.9}, "ground_state": {"method": "r²SCAN+rVV10", "program": "dft", "energy_above_hull_meV_per_atom": 0, "magnetic_order": "none"}, "notes_on_the_results": {"notes": ["Every transition is moved up by 0.58 eV, which makes the least direct gap 2.25 eV, as in HSE06. That is also its band gap, to within 0.02 eV.", "The transition across r²SCAN+rVV10's least direct gap, at Γ, is weak: its Kane energy 2|p|²/m is 0.93 eV, as a mean over polarisations. The first transition at that point whose mean Kane energy is 1 eV or more lies 0.30 eV higher.", "Some polarisation reaches 1 per μm at 2.25 eV, and at 2.53 eV all of them do, a spread of 0.28 eV. The first polarisation lies nearly perpendicular to the bc plane and the last along b, 90° apart.", "Up to 9 eV, the mean ε₂, smoothed by 0.1 eV, has peaks of 6.3 at 3.9 eV, 6.6 at 5.5 eV and 5.6 at 7.4 eV.", "The mean index rises by 0.3779 from 656 to 486 nm, for an Abbe number of 4.6, which doesn't count, since the crystal absorbs at or near those wavelengths.", "Sunlight (AM1.5G) offers 9.9 mA/cm² above the band gap of 2.24 eV, of which a film 500 nm thick on a mirror, with no reflection at its front, absorbs 8.9. With only the radiative loss of a perfect absorber with that gap, a film's efficiency would be 15.9%.", "The remaining notes are on the crystal's structure and ground state.", "The crystal's relaxation moved far from the starting structure."]}, "run_times": {"this_property": ["HSE06 single point with band energies (11 atoms, 36 k-points, bands at 5 k-points): 50 s on 16 vCPUs (Intel Xeon).", "r²SCAN+rVV10 single point with independent-particle optics (11 atoms, 54 k-points, 132 bands, k·p interpolation between the k-points): 87 s on 4 vCPUs (Intel Xeon).", "r²SCAN+rVV10 single point with independent-particle optics (11 atoms, 54 k-points, 1 k-point for the optics, 26 empty bands): 57 s on 4 vCPUs (Intel Xeon).", "Together these used 23 vCPU-minutes."]}}